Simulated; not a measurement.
{"formula": "Ce2ReC2", "space_group": "Pnma", "property": "electric field gradients and quadrupole couplings", "method": {"name": "r²SCAN", "program": "dft", "known_error": "In our tests on 74 crystals, none a known magnet or with a U, 83 quadrupole couplings lay typically 10% from the measured ones, but small ones can be far off, and in four salts with nearly degenerate d orbitals Fe's Mössbauer splittings were mostly 1.6 to 3 times too large."}, "notes": ["The gradients are for atoms at rest. Vzz is the tensor's principal value of largest size. A coupling is the size of eQVzz/h, for the isotope's tabulated quadrupole moment Q (Stone, IAEA, INDC(NDS)-0833, 2021). A site's number counts its element's sites in the structure's order. The gradients are calculated with harder PAW data than usual, which can change the gradients at elements other than Re by about a tenth.", "Spin–orbit coupling is left out, which can move the gradients at and beside Ce and Re. In our tests it moved some heavy elements' by next to nothing, and Bi's in Bi₂Se₃ by over half.", "The gradients are those of the magnetic state, whose order, uneven filling of the orbitals or slight distortion can give a site a gradient or an asymmetry that the structure's symmetry forbids. Where it makes a site's atoms differ, the largest is given. An NQR line leaves out the hyperfine field of that order, which would split it.", "The remaining notes are on the crystal's structure and ground state.", "r²SCAN leaves the 4f electron of trivalent Ce at the Fermi level, which can make an insulator a metal. A partly filled 4f shell has several states in r²SCAN, and a calculation can end in one that is up to 0.1 eV per atom above the lowest.", "r²SCAN can give a metal moments that are too large, or that the real one lacks, and can choose the wrong order."], "caution": "Some of these results are doubtful; see the notes after them.", "values": {"sites": {"Ce1": {"Vzz_1e21_V_per_m2": null}, "Ce2": {"Vzz_1e21_V_per_m2": null}, "Re": {"Vzz_1e21_V_per_m2": -44.1, "asymmetry": 0.91, "Vzz_axis": "at 22° to its shortest bond (to C)", "isotope": "187Re", "quadrupole_coupling_size_MHz": 2069, "highest_NQR_line_MHz": 555}, "C1": {"Vzz_1e21_V_per_m2": -2.3, "asymmetry": 0.04}, "C2": {"Vzz_1e21_V_per_m2": -2.83, "asymmetry": 0.48}}}, "structure": {"cell": {"a": 6.555, "b": 5.301, "c": 10.002}, "sites": [["Ce", "4c", 0.0203, 0.25, 0.2247], ["Ce", "4c", 0.1973, 0.25, 0.5455], ["Re", "4c", 0.232, 0.25, 0.861], ["C", "4c", 0.3223, 0.25, 0.0473], ["C", "4c", 0.4704, 0.25, 0.7433]], "relaxed_in": "r²SCAN", "starting_structure": "a calculated one from the Materials Project"}, "ground_state": {"method": "r²SCAN", "program": "dft", "energy_above_hull_meV_per_atom": 0, "magnetic_order": "antiferromagnetic", "kind_of_order_is_decided_in_this_method": false}, "notes_on_the_results": {"notes": ["In 10²¹ V/m², Vzz comes out as +30.4 (asymmetry 0.53) at Ce1 and +10.0 (asymmetry 0.47) at Ce2. That isn't given as a value, since the f shell may be partly filled, and this calculation can't be relied on for which of its orbitals are filled.", "By Löwdin's projections, Re's d orbitals hold 5.67 electrons, and dxy + dx²−y² − (dxz + dyz)/2 − dz² is +0.20, with z along the axis of Vzz. These counts move charge from anions to cations, so they compare only between sites with like neighbours, and to about 0.03 electron. A positive imbalance makes Vzz more positive, but uneven p orbitals, which aren't counted, often outweigh it.", "At C1 and C2, a coarser mesh of k-points may change the gradient by up to a quarter, or by 0.04 × 10²¹ V/m² where it is small.", "Where the asymmetry is near 1, Vzz's sign and axis say little.", "The remaining notes are on the crystal's structure and ground state.", "The magnetic order is undecided, since the lowest states are too close to rank with confidence."]}, "run_times": {"this_property": ["r²SCAN single point with electric field gradients, 2 runs (20 atoms, spin-polarised, 800 eV cutoff): 12 min (280 k-points) and 30 min (560 k-points) on 16 vCPUs (AMD EPYC).", "r²SCAN single point (20 atoms, 288 k-points, spin-polarised): 4.9 min on 16 vCPUs (AMD EPYC).", "Together these used 13 vCPU-hours."]}}